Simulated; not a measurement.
{"formula": "HfFe4Sn", "space_group": "F-43m", "property": "Mössbauer parameters", "of": {"nucleus": "119Sn"}, "method": {"name": "r²SCAN", "program": "dft", "known_error": "In our tests its isomer shifts missed 27 measured ones by 0.12 mm/s on average, and its splittings were typically a quarter off, and too large for tin(II)."}, "notes": ["The parameters are for atoms at rest. Velocities are for the γ ray of 23.87 keV.", "The hyperfine field rests on the calculated magnetic order, leaves out its orbital and dipolar parts, and isn't given as a value. At Sb in Pd₂MnSb it was 15% too large (Phys. Rev. C 13, OSTI 7362589).", "The isomer shift is against CaSnO₃ or SnO₂, from the density at the nucleus by a straight line that is fitted to the measured shifts of 27 sites. How well it ranks similar crystals hasn't been tested.", "The values leave out spin–orbit coupling.", "The remaining notes are on the crystal's structure and ground state.", "r²SCAN puts the magnetic metals Cr, Fe and Co too low in energy beside many of their compounds, so one that has been made can seem unstable, most of all where that element is among its competing phases. r²SCAN puts grey tin, the reference for Sn, about 0.1 eV per atom too far below white tin, the metal (against the real difference in Mehl et al., arXiv:2010.07168). So a metal's formation energy can be about 0.1 eV too high for each Sn atom, as our fit to measured intermetallics also finds, with a wide scatter. That changes its energy above the hull only where elemental Sn is a competing phase.", "r²SCAN can give a metal moments that are too large, or that the real one lacks, and can choose the wrong order."], "structure": {"cell": {"a": 7.066}, "sites": [["Hf", "4a", 0, 0, 0], ["Fe", "16e", 0.6266, 0.6266, 0.6266], ["Sn", "4c", 0.25, 0.25, 0.25]], "relaxed_in": "r²SCAN", "starting_structure": "a calculated one from the Open Quantum Materials Database"}, "values": {"sites": {"Sn": {"isomer_shift_mm_per_s": 1.32, "quadrupole_splitting_mm_per_s": 0, "contact_hyperfine_field_T": null}}}, "ground_state": {"method": "r²SCAN", "program": "dft", "energy_above_hull_meV_per_atom": 14, "magnetic_order": "ferrimagnetic"}, "notes_on_the_results": {"notes": ["At Sn the calculation gives a contact hyperfine field of +46.1 T, counted as positive along the crystal's net spin moment.", "By Löwdin's projections, Sn's valence shell holds 1.36 s and 3.35 p electrons. These counts move charge from anions to cations, so they compare only between sites with like neighbours, and to about 0.03 electron. In a few test crystals an s electron was worth about +3.6 mm/s of shift, and a p electron −0.4."]}, "run_times": {"this_property": ["r²SCAN single point with electric field gradients (6 atoms, 17×17×17 k-mesh, spin-polarised): 45 s on 16 vCPUs (AMD EPYC).", "r²SCAN single point with electric field gradients (6 atoms, 13×13×13 k-mesh, spin-polarised): 81 s on 4 vCPUs (AMD EPYC).", "r²SCAN single point (6 atoms, 1,024 k-points, spin-polarised): 48 s on 4 vCPUs (AMD EPYC).", "Together these used 21 vCPU-minutes."]}}